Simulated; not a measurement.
{"formula": "Mg14AgSn", "space_group": "P4/mmm", "property": "orbital make-up of the electronic states", "method": {"name": "r²SCAN, with Löwdin's projections of the states", "program": "our DFT code", "known_error": "In our tests on 61 crystals, our DFT code and VASP agreed within 0.05 eV on a centre and 1 point on a share nine times in ten, but another choice of orbitals often changes a share by 10 to 60% of itself, and typically moves a centre by 0.1 eV, or by 0.3 for an early metal's d and 0.7 for a metal's p."}, "notes": ["Our DFT code projects the states on free atoms' orbitals, made orthogonal by Löwdin's method, and our own script averages over energy, so counts and shares are approximate.", "A shell's centre is the mean energy of the middle 80% of its filled states, over all its element's atoms, and its marks are the means around their 10% and 90% points. Its count includes its share of the bonds, so a formally empty shell has one too.", "Energies are from the Fermi level, and states are counted down to −12 eV, or −17 for Sn 5s and Sn 5p. A shell may have gaps between its marks, so its centre is a mean and needn't be a level. Weight in a distant band can pull a mark far out, and the centre too.", "Densities of states are of both spins, and are converged to about 5%, except beside narrow peaks and in dips. Those at the Fermi level are averaged over about 0.1 eV, so beside a steep edge they take in its tail.", "These states are calculated without spin–orbit coupling, which would split Sn 5p."], "caution": "Some of these results are doubtful; see the notes after them.", "values": {"filled_shells": {"Ag 4d": {"electrons_per_atom": 9.9, "centre_eV": -5.14, "lower_mark_eV": -5.3, "upper_mark_eV": -4.7}, "Sn 5s": {"electrons_per_atom": 1.8, "centre_eV": -7.55, "lower_mark_eV": -8.8, "upper_mark_eV": -2.9}, "Sn 5p": {"electrons_per_atom": 4.2, "centre_eV": -2.95, "lower_mark_eV": -5.4, "upper_mark_eV": -0.7}}, "states_at_the_fermi_level_per_eV_per_atom": 0.39, "mean_states_per_eV_per_atom_in_ranges_from_the_fermi_level": {"−1.5 to 0 eV": 0.37, "−0.3 to 0 eV": 0.41, "0 to 0.3 eV": 0.37, "0 to 1.5 eV": 0.39}, "shares_at_the_fermi_level_percent": {"Sn 5p": 8, "Ag 4d": 1, "the rest": 91}, "states_at_the_fermi_level_per_eV_per_atom_of_its_element": {"Ag 4d": 0.032, "Sn 5s": 0.03, "Sn 5p": 0.51}}, "structure": {"cell": {"a": 6.291, "c": 8.864}, "sites": [["Mg", "1a", 0, 0, 0], ["Mg", "1c", 0.5, 0.5, 0], ["Mg", "2e", 0, 0.5, 0.5], ["Mg", "2f", 0, 0.5, 0], ["Mg", "8r", 0.2451, 0.2451, 0.2596], ["Ag", "1b", 0, 0, 0.5], ["Sn", "1d", 0.5, 0.5, 0.5]], "relaxed_in": "r²SCAN", "starting_structure": "a calculated one from the Alexandria database"}, "ground_state": {"method": "r²SCAN", "program": "our DFT code", "energy_above_hull_meV_per_atom": 52, "magnetic_order": "none"}, "notes_on_the_results": {"notes": ["Within 1.5 eV of the Fermi level the density of states, per eV and atom and averaged over about 0.1 eV, is highest (0.43) at −0.80 eV. Within 1.5 eV of the Fermi level it is lowest (0.31) at −1.35 eV.", "The rest of the states lies in shells that aren't named, such as most elements' outer s, or in no orbital, as between the atoms. At the Fermi level it is so large that the named shells are a poor description. Most metals' empty p shells aren't projected on, so their neighbours' counts and shares take in part of that weight."]}, "run_times": {"this_property": ["Our DFT code, r²SCAN single point with density of states (16 atoms, 144 k-points, 968-point k-mesh for the density of states): 18 s on 16 vCPUs (AMD EPYC)."]}}